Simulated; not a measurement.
{"property": "adsorption energy", "adsorbate": "O", "adsorbate_name": "oxygen atom", "adsorbate_formula": "O", "surface": "bare bixbyite In₂O₃(111)", "series": ["Adsorption of single atoms on bare bixbyite In₂O₃(111), changing the element", "Adsorption of OHx on bare bixbyite In₂O₃(111), changing the number of H", "Adsorption of O on bare oxides, changing the oxide", "Adsorption of O on bixbyite In₂O₃(111), changing how the surface is ended"], "definition": "The energy of the slab with one adsorbate, less those of the relaxed clean slab and the free adsorbate, so that a negative one means binding. It has no zero-point, thermal or spin–orbit term.", "method": "Plane-wave PAW DFT, with a dipole correction and Gaussian smearing of 0.01 eV, extrapolated to none. r²SCAN+rVV10 relaxed the slabs at a cutoff of 570 eV with the Γ point. rev-vdW-DF2, RPBE-D3, HSE06-D3 and ωB97M-V are self-consistent single points on those structures, at 510 eV (570 for ωB97M-V). D3 is the dftd3 library's, with zero damping for RPBE and Becke–Johnson damping for HSE06. The free adsorbate is in a box, at Γ. The DFT code's cutoffs are the middle of a smooth edge, and its single points have its search for lower electronic states. The slab's runs have no spin, and that with the adsorbate was tested for a magnetic state.", "slab": "The slab was cut from the bulk crystal, with 3 trilayers, of which the lowest is held. Its back is bare and relaxed. Its cell has 72 O and 48 In, and one adsorbate on one side, which is 0.56 per nm².", "search": "The learned potential PET-MAD with D3 proposed poses from 64 starts and 8 further moves. DFT took a few steps in 20 trials, starting with 0 or 2 unpaired electrons, and went on to relax 4. The search didn't look for reactions with the surface or for sites beneath it, which may lie lower. Starts were put in contact, so a barrier may lie between the gas and a structure here.", "known_errors": "Against 25 measured energies of small molecules on bare MgO, TiO₂ and ZnO, r²SCAN+rVV10 passed our check. It missed them by 0.12 eV on average (20% of their mean), always binding too strongly, and changes between like cases by 0.08 eV (23%). The other methods' errors in the energies were 9% in rev-vdW-DF2, 17% in RPBE-D3, 24% in HSE06-D3 and 19% in ωB97M-V. None of those adsorbates was a radical or a reactive fragment, so this case counts as unchecked. In 76 adsorptions of molecules on silicon and, less often, its oxide and nitride, mostly weak ones, the mean differences from our values corrected to CCSD(T) were 8% (0.05 eV) for r²SCAN+rVV10, 10% for rev-vdW-DF2, 12% for ωB97M-V, 15% for RPBE-D3 and 17% for HSE06-D3. In 70 random cases, two searches that were at least as thorough as this one differed by over 0.05 eV in five (by up to 1.2 eV, or about 50%), and in a sixth only one of them found a minimum with the molecule whole. So a lower structure is missed in a few per cent or more. In 25 cases, 1.3 to 2 times the area moved the energy by 0.02 eV on average (1%), and 0.19 at most. In 27 cases on nine crystalline faces, a slab half as thick again moved it by 0.01 eV on average (1%) and 0.08 at most, but on rutile TiO₂(110) the thickness moved it by up to 0.3 eV (12%).", "adsorption_energy_eV": {"r²SCAN+rVV10": -2.21, "rev-vdW-DF2": -2.46, "RPBE-D3": -2.05, "HSE06-D3": -2.09, "ωB97M-V": -2.16}, "the_same_from_half_of_O2_eV": {"r²SCAN+rVV10": 0.62, "rev-vdW-DF2": 0.62, "RPBE-D3": 0.84, "HSE06-D3": 0.63, "ωB97M-V": 0.52}, "in_r²SCAN+rVV10": {"geometry": {"about": "A bond here is a distance within 0.4 Å of the sum of two covalent radii, or 0.3 Å with H.", "binding": "It is bonded to 1 In and 1 O of the surface. Within the slab 1 In–O bond opened.", "bonds_to_the_surface": {"adsorbate O to surface In (which had bonds to 5 O)": {"ang": [2.06], "bond_index_ICOBI": [0.61]}, "adsorbate O to surface O (which had bonds to 3 In)": {"ang": [1.48], "bond_index_ICOBI": [0.97]}}, "height_of_its_lowest_O_over_the_outermost_O_ang": 0.72, "largest_move_in_the_slab_but_for_H_ang": {"O": 0.49}, "shortest_distance_to_its_periodic_images_ang": 14.32}, "parts_of_the_energy_eV": {"straining_the_slab": 1.07, "joining_the_two_in_those_shapes": -3.28}, "rVV10's_term_within_the_whole_eV": -0.09, "bader_charges_e": {"net_on_the_adsorbate's_atoms": -0.59, "at_its_closest_bonds_before_and_after": {"surface In (which had bonds to 5 O)": [1.89, 1.9], "surface O (which had bonds to 3 In)": [-1.24, -0.72]}}, "shift_of_the_vacuum_level_on_adsorption_eV": 0.25, "moments_muB": {"free_adsorbate": 2.0, "clean_slab": 0.0, "slab_with_the_adsorbate": 0.0, "of_which_on_the_adsorbate_by_hirshfeld": 0.0}, "vibrations": {"about": "Harmonic and unscaled. The slab is fixed but for atoms bonded to the adsorbate (unless 6.5 or more times as heavy as their partner), so some modes are partly the slab's. The zero-point change is with all of it fixed. The adsorbed list has only modes with over 12% of their kinetic energy on the adsorbate. Modes against the surface are rough, and those under 100 cm⁻¹ aren't listed.", "adsorbed_per_cm": [881], "change_of_zero_point_energy_on_adsorption_eV": 0.08}, "other_relaxed_structures": [{"binding": "It is bonded to 2 In and 1 O of the surface. Within the slab 2 In–O bonds opened.", "closest_bonds": ["adsorbate O to surface In (which had bonds to 6 O), 2.15 Å", "adsorbate O to surface In (which had bonds to 6 O), 2.17 Å"], "energy_from_the_same_zero_eV": -2.21}], "structure": {"about": "In Å, from the slab's nearest atom, with z along the outward normal.", "cell_ang": [[14.324, 0.0, 0.0], [-7.162, 12.405, 0.0], [0.0, 0.0, 25.0]], "adsorbate": ["O 0.03 -1.35 0.59"], "nearest_atoms_of_the_slab": ["O 0.00 0.00 0.00", "In -0.32 -2.46 -1.11", "O 1.48 -1.64 -2.01", "In 1.61 0.51 -1.33", "In -1.82 0.65 -0.98", "O -1.73 -1.25 -2.16", "O -2.11 -3.58 -0.64", "O -3.56 -0.33 -0.19", "O 0.26 -4.37 -1.81", "O 3.51 -0.19 -0.69"]}}, "orbital_levels_from_the_vacuum_eV": {"about": "A thin slab's edges differ from a thick crystal's, and may be those of either face. An empty level within 1.2 eV of the vacuum is left out.", "r²SCAN+rVV10": {"clean_slab_over_the_whole_zone": {"highest_filled": -6.5, "lowest_empty": -5.09}, "free_adsorbate": {"highest_filled": -7.89, "lowest_empty": -5.43}, "with_the_adsorbate_on_the_mesh": {"highest_filled": -5.73, "lowest_empty": -5.32, "shares_of_those_on_the_adsorbate": [0.61, 0.01]}}, "HSE06": {"clean_slab_over_the_whole_zone": {"highest_filled": -7.18, "lowest_empty": -4.79}, "free_adsorbate": {"highest_filled": -9.06, "lowest_empty": -4.72}, "with_the_adsorbate_on_the_mesh": {"highest_filled": -6.51, "lowest_empty": -5.04, "shares_of_those_on_the_adsorbate": [0.58, 0.0]}}}, "runs_below": "They are those on the slab with its adsorbate, and any that ran out of memory. The references' had like inputs, and are left out with their warnings. The first steps were stopped after six on purpose, which the DFT code can call a failure.", "run_times": ["search for poses with the learned potential PET-MAD-S 1.6.0 and D3 (121 atoms): 477 s on 16 vCPUs (AMD EPYC).", "r²SCAN+rVV10 first steps from several poses in the DFT code, 5 runs (121 atoms): 535 to 996 s each on 8 vCPUs (AMD EPYC).", "r²SCAN+rVV10 forces at displaced structures, for vibrations, in the DFT code (121 atoms): 577 s on 8 vCPUs (AMD EPYC).", "r²SCAN+rVV10 single point, 2 runs (121 atoms): 125 to 296 s each on 8 vCPUs (AMD EPYC).", "rev-vdW-DF2 and RPBE single points (121 atoms): 52 s on 8 vCPUs (AMD EPYC).", "HSE06 single point (121 atoms): 14 s on one H200.", "ωB97M-V single point (121 atoms): 20 s on one H200."]}